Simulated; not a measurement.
{"formula": "CsMnInTe3", "space_group": "C2/c", "property": "magnetocrystalline anisotropy and orbital moments", "method": {"name": "r²SCAN with spin–orbit coupling, in the projected form, by second variation, without the spins' canting", "program": "dft", "known_error": "On insulators with first-row d³ or high-spin d⁵ ions in our tests, it missed the measured anisotropy by up to 0.35 meV per magnetic atom. On eight of those in the DFT code, second variation missed by up to 0.13 meV, which was half of that crystal's measured value, and gave the wrong sign for one with a tiny anisotropy. r²SCAN has no unique form for spins that can tilt. On 60 random magnets with small cells, in the DFT code but with older PAW data and coarser k-meshes, the spin–orbit part in its multicollinear form, which we trust less, differed from the projected form's by a median of 21%, and had the other sign for 6."}, "notes": ["The anisotropy is for 0 K, and includes the dipolar energy. We haven't tested the orbital moments against measurements.", "The remaining notes are on the crystal's structure and ground state.", "Without a U, the gap in r²SCAN+rVV10 of a compound with moments on an open d shell can be several times too narrow.", "With spin–orbit coupling a gap in r²SCAN+rVV10 is usually too narrow, so it needn't be nearer the real one than the gap without.", "r²SCAN+rVV10 can choose the wrong magnetic order, or give one to a crystal that really has none."], "caution": "Some of these results are doubtful; see the notes after them.", "structure": {"cell": {"a": 12.407, "b": 12.407, "c": 24.315, "beta": 97.33}, "sites": [["Cs", "8f", 0.0823, 0.1874, 0.0793], ["Cs", "8f", 0.1678, 0.4374, 0.4209], ["Mn", "4e", 0, 0.0615, 0.25], ["Mn", "4e", 0, 0.5634, 0.25], ["Mn", "8f", 0.249, 0.1876, 0.75], ["In", "8f", 0.0316, 0.1875, 0.8765], ["In", "8f", 0.2182, 0.4375, 0.6229], ["Te", "8f", 0.075, 0.3123, 0.5509], ["Te", "8f", 0.0984, 0.4274, 0.1838], ["Te", "8f", 0.1189, 0.0522, 0.684], ["Te", "8f", 0.1315, 0.1975, 0.3162], ["Te", "8f", 0.1519, 0.323, 0.816], ["Te", "8f", 0.1745, 0.0628, 0.9491]], "relaxed_in": "r²SCAN+rVV10", "starting_structure": "a measured one from the Crystallography Open Database"}, "values": {"anisotropy_constant_MJ_per_m3": 0.0, "anisotropy_energy_meV_per_magnetic_atom": 0.0, "hard_axis": "[104]", "direction_is_clear_of_the_known_error": false, "orbital_moments_μB": {"spins along a": {"Mn1": 0.029, "Mn2": 0.029, "Mn3": 0.029}, "spins along b": {"Mn1": 0.029, "Mn2": 0.029, "Mn3": 0.029}}}, "ground_state": {"method": "r²SCAN+rVV10", "program": "dft", "energy_above_hull_meV_per_atom": 3, "magnetic_order": "antiferromagnetic"}, "notes_on_the_results": {"notes": ["In the calculated order, spins are opposed in all of the Mn1–Mn3 pairs at 4.37 Å and in all of the Mn2–Mn3 pairs at 4.37 Å. An element's sites are numbered as they come in the structure. The real crystal's pattern can be another.", "Spin–orbit coupling is added to the collinear state by second variation. In r²SCAN the spin moments within atomic spheres are Mn1 ±4.32, Mn2 ±4.32, Mn3 ±4.32 μB. Without spin–orbit coupling, and on a rough k-mesh, the gap is about 1.8 eV.", "The easiest direction comes out as a. Spins along b cost 0.0000 meV per magnetic atom more, and along [104], the hardest, 0.1710. The barrier between the first two is K = 0.0000 MJ/m³. K is too near its error, so which direction is easier isn't settled.", "In meV per magnetic atom, the energy along b less that along a is made of +0.0000 from spin–orbit coupling in second variation and +0.0000 from the dipolar fields between the atoms (without a sample's shape). Half the change in each element's spin–orbit energy is Cs +0.0000, Mn +0.0000, In +0.0000, Te +0.0000. That splits what two elements cause together equally between them, and would add up to the first part if second order were exact.", "Orbital moments are means over a site's atoms, projected on orthogonalised (Löwdin) atomic orbitals, in second variation, and positive where parallel to the atom's spin.", "The elements' parts nearly cancel, so second variation may be far off a self-consistent result.", "The dipolar part is summed over the spin density of the run without spin–orbit coupling. It leaves out each atom's field on itself, taking an atom to be all the points that lie nearest to it.", "In its projected form, r²SCAN sees the spin density only along the direction that is being tested, so a tilt of the spins away from that direction has no exchange field. Symmetry lets the spins cant when they lie along some of these directions. The projected form leaves out the energy of that canting, which can exceed the whole anisotropy, and reverse its sign. Second variation in the multicollinear form, which includes canting but can also give an ion a false anisotropy, above all one of spin ½, would make the whole energy along b less that along a +0.0000 meV per magnetic atom, in place of +0.0000.", "The finest k-mesh has 72 points, with a smearing of 0.05 eV. The directions are compared by their free energies at that smearing. The PAW data and the cutoff, of 528 eV, are the defaults of the DFT code.", "The remaining notes are on the crystal's structure and ground state.", "The ground state's band edges weren't searched for again with spin–orbit coupling, so its gap with that may be too wide."]}, "run_times": {"this_property": ["r²SCAN single point (48 atoms, 9 k-points, spin-polarised): 50 s on 16 vCPUs (Intel Xeon).", "NumPy and SciPy, dipolar sum over the spin density: 55 s on 16 vCPUs (Intel Xeon).", "r²SCAN single point with force-theorem magnetic anisotropy, continued from the converged state, 3 runs (48 atoms, 9 k-points, spin-polarised): from 2.5 min to 14 min (72-point k-mesh for the non-self-consistent bands) on 16 vCPUs (Intel Xeon), summing to 26 min.", "Together these used 7.3 vCPU-hours."]}}